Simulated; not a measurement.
{"formula": "LiPb2IO6", "space_group": "C2/m", "property": "spin–orbit splittings at the band edges", "method": {"name": "r²SCAN with spin–orbit coupling", "program": "dft", "known_error": "In our tests on 11 semiconductors with no atom heavier than tellurium, r²SCAN's split-off energies were typically 5% under the measured ones (in Carrier and Wei, arXiv:cond-mat/0403409), while its gaps are usually too narrow, and its spin splittings have had only one test against measurement (Sakano et al., arXiv:1205.3005)."}, "notes": ["The bands, and so the gap, were made self-consistent with spin–orbit coupling, with no atom moved.", "The crystal has an inversion, which with time reversal keeps every level twofold, so no band's spins are split.", "Coordinates of k are in the reciprocal axes of the conventional cell.", "The remaining notes are on the crystal's structure and ground state.", "The gap in r²SCAN is typically 20 to 30% too narrow, by our tests."], "values": {"r²SCAN_gap_without_the_coupling_eV": 3.22, "r²SCAN_gap_with_the_coupling_eV": 3.19, "valence_top_at": "near k = (0.37, 0.5, −0.35)", "conduction_bottom_at": "zone-boundary point k = (1, 0, 0)", "valence_spin_splitting_meV": 0, "valence_spin_splitting_coefficient_α_eV_Å": 0, "conduction_spin_splitting_meV": 0, "conduction_spin_splitting_coefficient_α_eV_Å": 0}, "structure": {"cell": {"a": 9.783, "b": 5.654, "c": 5.723, "beta": 125.45}, "sites": [["Li", "2a", 0, 0, 0], ["Pb", "4i", 0.2487, 0, 0.7441], ["I", "2d", 0, 0.5, 0.5], ["O", "4i", 0.2666, 0, 0.2205], ["O", "8j", 0.0257, 0.2642, 0.2953]], "relaxed_in": "r²SCAN", "starting_structure": "a calculated one from the Alexandria database"}, "ground_state": {"method": "r²SCAN", "program": "dft", "energy_above_hull_meV_per_atom": 0, "magnetic_order": "none"}, "notes_on_the_results": {"notes": ["Without the coupling, neither edge is a threefold level that lies clear of the other bands, so no split-off energy is given.", "The remaining notes are on the crystal's structure and ground state.", "The crystal's relaxation began in space group P2_1/c with 20 atoms in the primitive cell, and ended within 0.03 Å of the higher symmetry of space group C2/m."]}, "run_times": {"this_property": ["r²SCAN+SOC single point with band energies (10 atoms, 4×4×4 k-mesh, with a search for the band edges over many further k-points): 11 s on 16 vCPUs (Intel Xeon)."]}}